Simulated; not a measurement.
{"formula": "C6H8ClCuN2", "space_group": "C2/c", "property": "one free layer's structure and bands, and the energy to peel it off the crystal", "method": {"name": "r²SCAN+rVV10, with HSE06 for the gap that is marked so", "program": "dft", "known_error": "In our tests its exfoliation energies lay within the wide scatter of measurements for three crystals and 35% under the one measurement for a fourth, the gaps of 11 monolayers were on average a fifth narrower than tunnelling spectra give on a substrate (which itself narrows them), and the ionisation energies of three dichalcogenides were within 0.15 eV of the usual values on a substrate, so that with the narrow gaps their affinities came out 0.4 to 0.6 eV too large, while wide-gap BN's ionisation energy was 1.5 eV too small. Those tests were all without HSE06."}, "notes": ["The layer's values leave out spin–orbit coupling.", "The shortest contact between the crystal's layers is H–H.", "The layer was relaxed with about 14 Å of vacuum between its images, keeping its symmetry, and wasn't tested for distortions or unstable vibrations. Its cell is converged to about 0.3% by its stress, with any steps made between relaxations in fixed cells.", "The space group and the ground state are the bulk crystal's, as are the sizes of the errors in the later notes, though their warnings about the method hold for the layer too.", "The remaining notes are on the crystal's structure and ground state.", "r²SCAN binds monovalent Cu in halides too weakly against divalent Cu and the metal, by 0.3 to 0.5 eV for each Cu atom in our tests against measurement. So it makes the real CuCl, CuBr and CuI unstable, and halides with less Cu too stable.", "r²SCAN+rVV10 puts Cu's and Ag's filled d levels too high, so such a compound's gap is typically 0.6 to 1.1 eV too narrow, and can close."], "caution": "Some of these results are doubtful; see the notes after them.", "structure": {"free_layer": {"layer_group_in_its_standard_setting": "p2_1/b11", "cell": {"a": 7.001, "b": 12.23, "gamma": 90.0}, "columns": ["element", "x", "y", "height_Å"], "atoms": [["N", 0.1498, 0.1239, -2.038], ["N", 0.3502, 0.6239, -2.038], ["N", 0.1859, 0.831, -1.819], ["N", 0.3141, 0.331, -1.819], ["N", 0.6859, 0.669, 1.819], ["N", 0.8141, 0.169, 1.819], ["N", 0.6498, 0.3761, 2.038], ["N", 0.8502, 0.8761, 2.038], ["H", 0.0279, 0.5881, -4.331], ["H", 0.4721, 0.0881, -4.331], ["H", 0.5832, 0.2851, -4.163], ["H", 0.9168, 0.7851, -4.163], ["H", 0.1881, 0.4924, -3.591], ["H", 0.3119, 0.9924, -3.591], ["H", 0.6913, 0.2038, -2.922], ["H", 0.8087, 0.7038, -2.922], ["H", 0.5331, 0.0233, -2.814], ["H", 0.9669, 0.5233, -2.814], ["H", 0.6563, 0.3457, -2.635], ["H", 0.8437, 0.8457, -2.635], ["H", 0.5767, 0.6876, -0.959], ["H", 0.9233, 0.1876, -0.959], ["H", 0.0656, 0.3744, -0.803], ["H", 0.4344, 0.8744, -0.803], ["H", 0.5656, 0.1256, 0.803], ["H", 0.9344, 0.6256, 0.803], ["H", 0.0767, 0.8124, 0.959], ["H", 0.4233, 0.3124, 0.959], ["H", 0.1563, 0.1543, 2.635], ["H", 0.3437, 0.6543, 2.635], ["H", 0.0331, 0.4767, 2.814], ["H", 0.4669, 0.9767, 2.814], ["H", 0.1913, 0.2962, 2.922], ["H", 0.3087, 0.7962, 2.922], ["H", 0.6881, 0.0076, 3.591], ["H", 0.8119, 0.5076, 3.591], ["H", 0.0832, 0.2149, 4.163], ["H", 0.4168, 0.7149, 4.163], ["H", 0.5279, 0.9119, 4.331], ["H", 0.9721, 0.4119, 4.331], ["Cu", 0.0862, 0.9752, -1.438], ["Cu", 0.4138, 0.4752, -1.438], ["Cu", 0.5862, 0.5248, 1.438], ["Cu", 0.9138, 0.0248, 1.438], ["C", 0.0858, 0.5576, -3.39], ["C", 0.4142, 0.0576, -3.39], ["C", 0.5947, 0.2725, -3.082], ["C", 0.9053, 0.7725, -3.082], ["C", 0.1815, 0.6464, -2.62], ["C", 0.3185, 0.1464, -2.62], ["C", 0.0967, 0.7499, -2.489], ["C", 0.4033, 0.2499, -2.489], ["C", 0.0603, 0.2064, -1.406], ["C", 0.4397, 0.7064, -1.406], ["C", 0.1396, 0.3087, -1.31], ["C", 0.3604, 0.8087, -1.31], ["C", 0.6396, 0.1913, 1.31], ["C", 0.8604, 0.6913, 1.31], ["C", 0.5603, 0.2936, 1.406], ["C", 0.9397, 0.7936, 1.406], ["C", 0.5967, 0.7501, 2.489], ["C", 0.9033, 0.2501, 2.489], ["C", 0.6815, 0.8536, 2.62], ["C", 0.8185, 0.3536, 2.62], ["C", 0.0947, 0.2275, 3.082], ["C", 0.4053, 0.7275, 3.082], ["C", 0.5858, 0.9424, 3.39], ["C", 0.9142, 0.4424, 3.39], ["Cl", 0.7342, 0.4916, -0.801], ["Cl", 0.7658, 0.9916, -0.801], ["Cl", 0.2342, 0.0084, 0.801], ["Cl", 0.2658, 0.5084, 0.801]], "relaxed_in": "r²SCAN+rVV10"}, "bulk_crystal": {"cell": {"a": 18.705, "b": 6.97, "c": 12.394, "beta": 118.03}, "sites": [["N", "8f", 0.1305, 0.0889, 0.0436], ["N", "8f", 0.1385, 0.061, 0.7577], ["H", "8f", 0.0083, 0.2374, 0.0888], ["H", "8f", -0.007, 0.3233, 0.6074], ["H", "8f", 0.0378, 0.0787, 0.3493], ["H", "8f", 0.0816, 0.3972, 0.7406], ["H", "8f", 0.0706, 0.4462, 0.5929], ["H", "8f", 0.0851, 0.2983, 0.4173], ["H", "8f", 0.196, 0.3192, 0.1497], ["H", "8f", 0.2014, 0.189, 0.3413], ["Cu", "8f", 0.1623, 0.1529, 0.9181], ["C", "8f", 0.049, 0.1787, 0.4232], ["C", "8f", 0.0589, 0.3412, 0.6482], ["C", "8f", 0.0937, 0.0777, 0.5423], ["C", "8f", 0.0985, 0.1547, 0.6504], ["C", "8f", 0.168, 0.1835, 0.1507], ["C", "8f", 0.1714, 0.1111, 0.2559], ["Cl", "8f", 0.1996, 0.4784, 0.9585]], "relaxed_in": "r²SCAN+rVV10", "starting_structure": "a measured one from the Crystallography Open Database"}}, "values": {"exfoliation_energy_meV_per_Å2": 15.8, "exfoliation_energy_meV_per_atom": 19, "layer_band_gap_eV": 1.5, "layer_gap_is_direct": true, "layer_valence_top_at": "Γ", "layer_conduction_bottom_at": "Γ", "layer_band_gap_hse06_eV": 2.58, "layer_ionisation_energy_eV": 3.85, "layer_electron_affinity_eV": 2.36, "layer_magnetic_order": "none", "layer_thickness_between_outermost_nuclei_Å": 8.66, "layer_strain_when_freed_percent": {"least": -1.3, "greatest": 0.5}, "layer_spacing_in_the_crystal_Å": 8.26, "shortest_contact_between_layers_Å": 2.19}, "ground_state": {"method": "r²SCAN+rVV10", "program": "dft", "energy_above_hull_meV_per_atom": 190, "magnetic_order": "none"}, "notes_on_the_results": {"notes": ["Where the edges lie is less sure than the gap, since other valleys may come close.", "In HSE06, by the DFT code, at the same positions and without spin–orbit coupling, the layer's gap is 2.58 eV, direct or nearly so. The crystal's gap in HSE06 is 2.56 eV."]}, "run_times": {"this_property": ["r²SCAN+rVV10 single point, 8 runs (72 atoms): from 14 s (32 k-points) to 24 s (8 k-points, cell with vacuum) on 16 vCPUs (AMD EPYC), summing to 2.5 min.", "r²SCAN+rVV10 relaxation in a fixed cell, 7 runs (72 atoms): from 47 s (8 k-points, cell with vacuum, 7 steps) to 1.8 min (8 k-points, cell with vacuum, 13 steps) on 16 vCPUs (AMD EPYC), summing to 7.9 min.", "r²SCAN+rVV10 single point with band energies, 2 runs (72 atoms, 8 k-points, cell with vacuum): 42 s (bands at 20 k-points) and 69 s (bands at 42 k-points) on 16 vCPUs (AMD EPYC).", "HSE06 single point with band energies, 2 runs (72 atoms, bands at 1 k-point): 30 s (16 k-points) and 57 s (4 k-points, cell with vacuum) on 32 vCPUs (AMD EPYC).", "Together these used 4.0 vCPU-hours."]}}